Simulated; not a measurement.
{"property": "capture of carriers at a defect's level", "host": "monoclinic HfO₂", "formula": "HfO2", "space_group": "P2_1/c", "defect": "N on a site of O next to Zr on a site of Hf", "symbol": "N_O–Zr_Hf", "level": "(0/-1)", "lies_on": "site 1 of O's 2 kinds (4 Hf at a mean 2.20 Å in the crystal)", "method": "Every value is calculated by DFT, and not measured, in our plane-wave PAW DFT code. Each is under its method's name: the screened hybrid HSE06; DD-r²SCAN, which is r²SCAN with a share of 1/ε∞ = 0.22 of unscreened exact exchange; the middle-range hybrid HISS; or plain r²SCAN, whose gap is too narrow. The cell has 144 sites, on r²SCAN's lattice, with one mean-value k-point and smooth cutoffs centred on 510 eV (HSE06 and HISS) and 540 eV (DD-r²SCAN and r²SCAN). Each charge's start came from a search of many sites, shapes and spins in r²SCAN and HSE06, on an earlier build. HSE06 relaxed those starts. To find two states that a downhill path joins, one charge's structure is then given the other charge and relaxed. Each method relaxed both states at those spins, and followed each along the line through the minima, with closed shells kept unpolarised. Lower electronic states were searched for at both minima's structures, and not at the other points. The points take a looser SCF tolerance than the default, which moved a test's energy by under 0.2 meV. Where the carrier leaves its orbital on the defect, the difference of the two curves is extended as a straight line. Levels have Kumagai and Oba's correction (Phys. Rev. B 89, 195205), and count from that method's own band edges. The ions beyond the cell are added, as a second vibration that a point charge displaces, to the relaxation energies, Huang–Rhys factors, light, barriers and cross-sections. Cross-sections follow Alkauskas, Yan and Van de Walle (Phys. Rev. B 90, 075202), on each method's anharmonic curves. All take HSE06's electron–phonon coupling with the bands within 26 meV of the edge, uncorrected for the cell's charge, and a point charge's Sommerfeld factor at HSE06's harmonic mean mass. That analysis is by our own code. There is no spin–orbit coupling, dispersion term, vibrational entropy or narrowing of the gap by vibrations.", "lab_check": {"result": "This kind missed most of the marks that were set before it was compared with measurements. Only its levels passed. The figures are HSE06's, mostly for Si, Ge and GaN, and no gate oxide or silicon nitride was checked.", "levels": "Passed in HSE06 and DD-r²SCAN, and missed in the other two. 55 of 57 were found, and missed by 0.13 eV on average (10% of the gap), and by up to 0.67. DD-r²SCAN's missed by 0.13, HISS's by 0.18 and r²SCAN's by 0.28. Differences within a host missed by 0.14 eV, which is 90% of their mean size, though those over 0.2 eV had the right sign in 93% of pairs. The only three in oxides (Ga₂O₃ and ZnO) were all about 0.4 eV too shallow (34 to 71% of their depth). HSE06's gaps of GaN and AlN are 8% too narrow, and the other hybrids' 5 to 16% too wide. Oxides' gaps may be further off.", "relaxation_energies": "Missed. 20 were too large by 0.17 eV on average (53% of the measured mean), as an offset and not a factor, and the other hybrids' were larger still. In GaN about 0.07 eV of that comes from how the measured ones are defined. Changes within a host were good to 28%, and those over 0.1 eV had the right sign in 96% of pairs. Ten phonon energies were 37% too low, largely as they leave out the ions beyond the cell.", "light": "Missed. All 16 energies were too low, by 0.45 eV on average (17%; DD-r²SCAN's missed by 12% and HISS's by 11%) and by up to 1.3 in ZnO, though changes over 0.2 eV within a host all had the right sign. Ten widths in GaN were within 11% on average, but their order was unreliable.", "cross_sections": "Missed badly. 30 of 44 got a value. The 16 that release under three times their relaxation energy were off by a median factor of 10, and by up to 10⁵. The other 14 were off by a median factor of about 6,000, and by up to 10¹⁰ or more, nearly all too low, as were all 7 at attractive centres.", "barriers": "Missed. The cross-sections' own had a value for only 11, which missed by 0.02 eV on average, or as much as their size. Of the 16 classical barriers on the curves, 8 were under 0.1 eV, and the rest were 0.12 to 2.3 eV. So a high barrier or a small cross-section here doesn't show that the real capture is slow."}, "known_error": "A random sample, of 69 levels of 25 defects, was repeated in HSE06 in a cell about twice as large, at one k-point. In gaps over 2 eV the levels moved by 0.3% of the gap on average, the relaxation energies by 1.5% of their mean and the barriers by 5% of theirs. In narrower gaps those were 1.3%, 7% and 27%, the last mostly in a few cases. Cross-sections typically moved under twofold, but at worst by over 10⁵ (in Ge). By the later, fuller set of those repeats, about one in nine distances between the minima, and one in seven Huang–Rhys factors, moved by 10% or more. Searching 26 crossings in all coordinates changed their barriers by about 20% of their mean, and lowered 5 by over 0.1 eV. In a small cell, VASP's HSE06 repeated 172 sums of the two relaxation energies to 0.3% of their mean in the wider gaps, and to 0.5% in the narrower. In one more it ended in another electronic state, and was 55% higher. A barrier that rests on an extended curve is rough. Searching 61 defects again, with three times the random moves, found a lower state at 7 of their 183 stable charges (4%).", "definitions": "Q is the mass-weighted distance along the straight line from the higher charge's minimum (x = 0) to the lower's (x = 1). A charge's relaxation energy is its energy at the other's structure above its own minimum. Its phonon energy is from the cell's curvature along Q about that minimum, and its Huang–Rhys factor counts the phonons in its relaxation. A barrier on the curves is the least classical energy at which the two states meet, with the carrier at its band's edge. Tunnelling or a crossing off the line can make a real activation energy far lower, and a repulsive centre's field adds to it. Marcus's is (released − λ)²/4λ, for the mean relaxation energy λ, where the two are within twofold. A capture is inverted if it releases more than the final charge's relaxation energy. Light's energies are vertical ones, between the level and that band's edge. They're given where they lie in the gap and both charges keep the carrier on the defect, and don't show that it glows. A width is at half height, for a Gaussian. It takes one vibration along the line for all those in the cell, and so is narrower than they would give wherever soft and stiff ones both take part. A cross-section is for direct capture by many phonons alone, into one final structure, and is the coefficient over √(3kT/m), with the density-of-states mass. It leaves out capture through excited or hydrogen-like states, other vibrations, Auger capture and light, so a real one can be far larger. The carrier is taken to be in its band, though many oxides trap holes by themselves. A host's atom between the sites, with an empty site beside it, has sometimes just swung aside by about 1 Å, with its bonds whole. A small v is a vacancy.", "notes_with_values_in_HSE06_unless_they_name_another_method": ["In this host HSE06 traps a hole with no defect, about 0.11 eV from its band's edge. So a defect binds one only by as much as its level is deeper than that.", "Some of these results are doubtful; see the notes after them."], "band_gap_eV": {"HSE06": 5.72, "DD-r²SCAN": 6.58, "HISS": 6.58, "r²SCAN": 4.59}, "level_above_valence_band_eV": {"HSE06": 1.44, "DD-r²SCAN": 1.96, "HISS": 2.07, "r²SCAN": 0.76}, "distance_between_the_minima_u½Å": {"HSE06": 2.79, "DD-r²SCAN": 2.85, "HISS": 2.94, "r²SCAN": 2.56}, "longest_move_of_an_atom_Å": {"HSE06": 0.16, "DD-r²SCAN": 0.17, "HISS": 0.17, "r²SCAN": 0.15}, "part_of_each_relaxation_energy_from_ions_beyond_the_cell_eV": 0.28, "states": [{"charge": 0, "net_spin_μB": 1, "structure_in_HSE06": "One N lies on a 4-fold site of O, with 3 Hf at 2.15 to 2.21 Å, 1 Zr at 2.44 Å and 5 O at 2.60 to 2.73 Å. One Zr lies on a 7-fold site of Hf, with 6 O at 2.02 to 2.24 Å and 1 N at 2.44 Å. Those two atoms are 2.44 Å apart.", "relaxation_is_a_rough_one_from_an_extended_curve_in": "r²SCAN", "relaxation_energy_eV": {"HSE06": 1.08, "DD-r²SCAN": 1.16, "HISS": 1.25, "r²SCAN": 0.91}, "phonon_energy_meV": {"HSE06": 29, "DD-r²SCAN": 30, "HISS": 30, "r²SCAN": 29}, "Huang_Rhys_factor": {"HSE06": 31.0, "DD-r²SCAN": 33.0, "HISS": 36.0, "r²SCAN": 25.0}}, {"charge": -1, "net_spin_μB": 0, "structure_in_HSE06": "One N lies on a 4-fold site of O, with 3 Hf at 2.10 to 2.16 Å, 1 Zr at 2.17 Å and 4 O at 2.57 to 2.70 Å. One Zr lies on a 7-fold site of Hf, with 6 O at 2.06 to 2.28 Å and 1 N at 2.17 Å. Those two atoms are 2.17 Å apart.", "relaxation_energy_eV": {"HSE06": 1.25, "DD-r²SCAN": 1.31, "HISS": 1.38, "r²SCAN": 1.11}, "phonon_energy_meV": {"HSE06": 34, "DD-r²SCAN": 35, "HISS": 35, "r²SCAN": 34}, "Huang_Rhys_factor": {"HSE06": 32.0, "DD-r²SCAN": 33.0, "HISS": 35.0, "r²SCAN": 28.0}}], "electron_capture": {"reaction": "N_O–Zr_Hf(0) + e⁻ → N_O–Zr_Hf(-1)", "centre": "neutral", "energy_released_eV": {"HSE06": 4.28, "DD-r²SCAN": 4.62, "HISS": 4.5, "r²SCAN": 3.82}, "Marcus's_barrier_eV": {"HSE06": 2.08, "DD-r²SCAN": 2.31, "HISS": 1.93, "r²SCAN": 1.96}, "emitted_light_eV": {"HSE06": 3.03, "DD-r²SCAN": 3.31, "HISS": 3.12, "r²SCAN": 2.71}, "its_width_at_0_K_eV": {"HSE06": 0.55, "DD-r²SCAN": 0.56, "HISS": 0.57, "r²SCAN": 0.53}, "absorbed_light_that_frees_the_carrier_eV": {"HSE06": 5.36, "DD-r²SCAN": 5.78, "HISS": 5.75}, "doubts_on_the_cross_section": "In HSE06 the capture releases over three times its relaxation energy, where one vibration gives far too little, and other routes usually take over.", "direct_multiphonon_cross_section_at_300_K_cm²": {"HSE06": "under 1e-24", "DD-r²SCAN": "under 1e-24", "HISS": "under 1e-24", "r²SCAN": "under 1e-24"}, "in_HSE06": {"coupling_eV_per_u½Å": 0.027, "coupling_taken_at": "N_O–Zr_Hf(-1)", "Sommerfeld_factor_at_300_K": 1.0}}, "hole_capture": {"reaction": "N_O–Zr_Hf(-1) + h⁺ → N_O–Zr_Hf(0)", "centre": "attractive", "energy_released_eV": {"HSE06": 1.44, "DD-r²SCAN": 1.96, "HISS": 2.07, "r²SCAN": 0.76}, "barrier_rests_on_an_extended_curve_in": "HSE06 and r²SCAN", "barrier_on_the_curves_eV": {"HSE06": 0.04, "r²SCAN": 0.01}, "Marcus's_barrier_eV": {"HSE06": 0.02, "DD-r²SCAN": 0.11, "HISS": 0.11, "r²SCAN": 0.02}, "emitted_light_eV": {"HSE06": 0.36, "DD-r²SCAN": 0.8, "HISS": 0.83}, "its_width_at_0_K_eV": {"DD-r²SCAN": 0.51, "HISS": 0.53}, "absorbed_light_that_frees_the_carrier_eV": {"HSE06": 2.69, "DD-r²SCAN": 3.27, "HISS": 3.46, "r²SCAN": 1.87}, "doubts_on_the_cross_section": "The coupling along the line is very weak, as it is where symmetry forbids it, so other vibrations, or a band just past the edge, may carry the capture. With the coupling at N_O–Zr_Hf(-1) instead, HSE06 gives 2.2e-18 cm². An attractive centre often captures much faster through its hydrogen-like states.", "direct_multiphonon_cross_section_at_300_K_cm²": {"HSE06": 1.2e-15, "DD-r²SCAN": 4.3e-17, "HISS": 5.1e-17, "r²SCAN": 2.1e-15}, "its_range_among_the_hybrids_in_decades": 1.4, "in_HSE06": {"coupling_eV_per_u½Å": 0.0025, "coupling_taken_at": "N_O–Zr_Hf(0)", "Sommerfeld_factor_at_300_K": 15.0, "coefficient_at_300_K_cm³_per_s": 8.1e-09, "cross_section_cm²": {"150 K": 2e-15, "450 K": 9.3e-16}, "its_activation_energy_near_300_K_eV": -0.02}}, "agreement_between_methods": {"the_level_lies": {"in the gap's lower half": "HSE06, DD-r²SCAN, HISS and r²SCAN"}, "the_lower_barrier_on_the_curves_is": {"the hole's": "HSE06, DD-r²SCAN, HISS and r²SCAN"}, "the_electron's_capture_is": {"inverted": "HSE06, DD-r²SCAN, HISS and r²SCAN"}, "the_hole's_capture_is": {"inverted": "HSE06, DD-r²SCAN and HISS", "not inverted": "r²SCAN"}, "range_of_λ_among_the_hybrids_as_percent_of_its_mean": 12}, "atoms_in_HSE06": {"orbital_that_takes_the_carrier": "By Löwdin's projections at x = 0.5 and one k-point, which can make like atoms differ, it has 59% on N1 (mostly p) and 8% on Zr1 (mostly d), and 1% on the half of the atoms that is furthest from the defect.", "bonds_and_near_distances_that_change_most_Å_from_0_to_-1": ["N1–Zr1 2.445 → 2.167", "O1–Zr1 2.019 → 2.107", "Hf5–O4 2.261 → 2.189", "Hf1–O9 2.131 → 2.197", "Hf4–O2 2.079 → 2.016", "Hf2–N1 2.179 → 2.118"], "columns": "atom | place at x = 0, in Å from the defect's middle | move to x = 1, in Å | moments at x = 0 and 1, in μB | Bader charges likewise", "nearest_atoms": ["N1 | 0.63 -0.57 0.88 | -0.10 0.07 -0.11 | 0.66 0.00 | -1.34 -1.78", "Zr1 | -0.63 0.57 -0.88 | 0.07 -0.06 0.08 | 0.07 0.00 | 2.71 2.67", "O1 | -2.32 1.64 -1.15 | 0.00 -0.01 0.03 | 0.01 0.00 | -1.35 -1.36", "O2 | -1.74 -0.95 -0.11 | -0.09 0.00 -0.01 | 0.04 0.00 | -1.34 -1.35", "O3 | -1.35 -0.11 -2.75 | 0.00 -0.03 0.03 | 0.00 0.00 | -1.35 -1.36", "O4 | 0.06 1.99 0.57 | -0.01 0.08 0.00 | 0.04 0.00 | -1.40 -1.40", "Hf1 | 1.20 1.01 2.23 | -0.03 -0.07 -0.06 | 0.02 0.00 | 2.73 2.72", "O5 | 0.95 -0.58 -1.81 | 0.04 -0.01 -0.06 | 0.02 0.00 | -1.40 -1.40", "Hf2 | -1.03 -1.63 1.80 | 0.03 0.04 -0.06 | 0.02 0.00 | 2.73 2.71", "Hf3 | 1.62 -2.06 -0.42 | -0.04 0.06 0.05 | 0.02 0.00 | 2.75 2.73", "O6 | 0.50 2.10 -2.05 | 0.01 -0.01 0.00 | 0.00 0.00 | -1.41 -1.41", "O7 | 0.11 -0.58 3.44 | -0.01 0.01 0.00 | 0.03 0.00 | -1.40 -1.41", "O8 | 0.05 -3.21 0.57 | 0.00 0.00 0.01 | 0.00 0.00 | -1.41 -1.41", "Hf4 | -3.48 -2.06 -0.40 | -0.01 -0.01 0.01 | 0.00 0.00 | 2.77 2.76", "O9 | 1.94 1.63 4.12 | -0.01 -0.01 -0.01 | 0.00 0.00 | -1.36 -1.36"]}, "curves_in_HSE06": {"columns": "x | Q in u½Å | the cell's energy in eV above its own minimum, of N_O–Zr_Hf(0) | of N_O–Zr_Hf(-1). Brackets mark a point that the curve leaves out, as one charge's electrons are changing their state there or before it, and a dash one that wasn't obtained.", "points": ["-1.83 | -5.10 | 2.602 | 6.670", "-1.34 | -3.74 | 1.400 | 4.724", "-0.87 | -2.44 | 0.599 | 3.141", "-0.42 | -1.17 | 0.138 | 1.873", "0.00 | 0.00 | 0.000 | 0.969", "0.25 | 0.70 | 0.049 | 0.560", "0.50 | 1.40 | 0.199 | 0.257", "0.75 | 2.09 | 0.448 | 0.066", "1.00 | 2.79 | 0.796 | 0.000", "1.37 | 3.81 | (1.429) | 0.157", "1.71 | 4.77 | – | 0.625", "2.04 | 5.68 | – | 1.430", "2.36 | 6.57 | – | 2.638"]}, "host_crystal": {"primitive_cell_Å": ["5.1136 0.0000 -0.0068", "0.0000 5.1816 0.0000", "-0.8647 0.0000 5.2237"], "supercell_matrix": [[-1, 2, -1], [1, 2, 1], [2, -1, -1]], "nearest_image_Å": 12.4, "means_over_directions_in_r²SCAN": {"optical_permittivity": 4.55, "static_permittivity": 17.6, "mean_longitudinal_optical_phonon_meV": 83}, "masses_of_one_band_and_valley_in_HSE06": {"electron": {"density_of_states": 1.6, "harmonic_mean": 1.3}, "hole": {"density_of_states": 3.1, "harmonic_mean": 2.7}}}, "notes_on_the_results": {"notes_with_values_in_HSE06_unless_they_name_another_method": ["This N_O–Zr_Hf(0) lies 0.14 eV above the lowest that was found at that charge, which lies on site 2 of O's 2 kinds (3 Hf at a mean 2.08 Å in the crystal). The level between the two charges' lowest states, which needs a change of site, is at 1.57 eV from the valence band's edge.", "N_O–Zr_Hf(0) is never the lowest charge (a negative U), by at least 0.16 eV: +2 and -1 are equal at 1.74 eV from the valence band's edge, though their lowest states and its own aren't all on one kind of site."]}, "run_times": ["HSE06 relaxation and search for lower electronic states in our DFT code, 4 runs (144 atoms): 30 to 51 s each on one H100.", "HSE06 in our DFT code: both charges' relaxations, the points of both curves, and the searches for lower electronic states (144 atoms): 328 s on one H100.", "HSE06 relaxation of the perfect supercell, and band edges in the primitive cell, in our DFT code (144 atoms): 19 s on one H200.", "HSE06 electron–phonon couplings with the band edges in our DFT code (144 atoms): 173 s on one H100.", "DD-r²SCAN in our DFT code: both charges' relaxations, the points of both curves, and the searches for lower electronic states (144 atoms): 340 s on one H100.", "DD-r²SCAN relaxation of the perfect supercell, and band edges in the primitive cell, in our DFT code (144 atoms): 17 s on one H200.", "HISS in our DFT code: both charges' relaxations, the points of both curves, and the searches for lower electronic states (144 atoms): 366 s on one H100.", "HISS relaxation of the perfect supercell, and band edges in the primitive cell, in our DFT code (144 atoms): 49 s on one H200.", "r²SCAN in our DFT code: both charges' relaxations, the points of both curves, and the searches for lower electronic states (144 atoms): 1,288 s on 32 vCPUs (AMD EPYC 9755).", "r²SCAN relaxation of the perfect supercell, and band edges in the primitive cell, in our DFT code (144 atoms): 20 s on 32 vCPUs (AMD EPYC)."]}